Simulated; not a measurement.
{"formula": "TaNb3C4", "space_group": "Cmmm", "property": "relaxed structure and formation energy", "method": {"name": "r²SCAN", "program": "dft", "known_error": "On alloys and other crystals with few anions or none in our tests, it missed measured formation enthalpies by 0.05 eV per atom and volumes by 1.5% on average. Its competing phases and elements may have used one too. Put on one zero, their energies agreed within 0.13 meV per atom in nine of ten, but about one magnetic run in fifty ended in another state."}, "notes": ["A learned potential took the relaxation's first steps, and DFT finished it. No distortion of lower symmetry was looked for, except any that an order of spins or orbitals brings, so the crystal may be unstable against one.", "The values with spin–orbit coupling rest on a further run, with no atom moved. All the others leave it out.", "The hull is built from a list of measured and predicted phases of these elements, in the same method. Most of those were relaxed by a learned potential and then loosely by DFT, which in a few left the potential's cell as it was.", "In our tests the cohesive energies of 22 transition metals missed by 0.4 eV per atom on average, and a compound carries its elements' errors in proportion.", "The states at the Fermi level are averaged over about 0.1 eV.", "A label such as Nb1 counts that element's sites, in the structure's order.", "The formation energy is relative to bcc Ta, bcc Nb and graphite."], "structure": {"cell": {"a": 6.331, "b": 8.954, "c": 3.167}, "sites": [["Ta", "2a", 0, 0, 0], ["Nb", "2b", 0.5, 0, 0], ["Nb", "4f", 0.25, 0.25, 0.5], ["C", "4h", 0.2469, 0, 0.5], ["C", "4i", 0, 0.2484, 0]], "relaxed_in": "r²SCAN", "before_relaxation": {"source": "a calculated one from the Alexandria database", "space_group": "Cmmm", "cell": {"a": 6.384, "b": 8.986, "c": 3.178}, "sites": [["Ta", "2a", 0, 0, 0], ["Nb", "2b", 0.5, 0, 0], ["Nb", "4f", 0.25, 0.25, 0.5], ["C", "4h", 0.2464, 0, 0.5], ["C", "4i", 0, 0.2482, 0]]}}, "values": {"formation_energy_eV_per_atom": -0.652, "energy_above_hull_meV_per_atom": 12, "cohesive_energy_eV_per_atom": 7.87, "band_gap_eV": 0.0, "states_at_fermi_level_per_eV_per_atom": 0.33, "unenhanced_sommerfeld_coefficient_mJ_per_K2_per_mol_of_atoms": 0.78, "density_g_per_cm3": 9.39, "volume_Å3_per_atom": 11.22, "magnetic_order": "none", "formation_energy_with_spin_orbit_eV_per_atom": -0.65, "band_gap_with_spin_orbit_eV": 0.0, "states_at_fermi_level_with_spin_orbit_per_eV_per_atom": 0.33, "dimensions_of_bonding": 3, "is_polar": false, "nearest_neighbours_Å": {"Ta–C": 2.22, "Nb–C": 2.24}, "neighbours": {"Ta": "6 C at 2.22 Å, 10 Nb at 3.17 Å and 2 Ta at 3.17 Å [TaC₆ octahedron]", "Nb1": "6 C at 2.25 Å, 2 Ta at 3.17 Å and 10 Nb at 3.17 Å [NbC₆ octahedron]", "Nb2": "6 C at 2.24 Å, 8 Nb at 3.17 Å and 4 Ta at 3.17 Å [NbC₆ octahedron]", "C1": "2 Ta at 2.22 Å and 4 Nb (2 at 2.24 and 2 at 2.25 Å)", "C2": "1 Ta at 2.22 Å and 5 Nb (4 at 2.24 and 1 at 2.25 Å)"}, "lowest_mixture_of_other_formulas": [{"formula": "TaNbC2", "space_group": "P6_3/mmc", "share_of_atoms": 0.5, "formation_energy_eV_per_atom": -0.686, "structure_is_from": "our own calculations"}, {"formula": "Nb6C5", "space_group": "C2/m", "share_of_atoms": 0.458, "formation_energy_eV_per_atom": -0.699, "structure_is_from": "the Materials Project"}, {"formula": "C", "share_of_atoms": 0.042}], "energy_above_that_mixture_meV_per_atom": 12}, "notes_on_the_results": {"notes": ["Another structure of this formula, one from our own calculations in space group P-3m1, lies 3 meV per atom below the crystal, which counts as a tie, and has nearly the same volume.", "No lower state came from starting with parallel spins."]}, "run_times": {"relaxation_and_ground_state": ["The learned potential PET-MAD, first guess at the structure, which DFT may not use (8 atoms): 11 s on 4 vCPUs (Intel Xeon).", "r²SCAN single point, 5 runs (8 atoms): from 9 s (120 k-points, spin-polarised) to 16 s (960 k-points) on 4 vCPUs (AMD EPYC), summing to 55 s.", "r²SCAN relaxation, 2 runs (8 atoms): 9 s (960 k-points, 4 steps) and 10 s (432 k-points, 6 steps) on 16 vCPUs (AMD EPYC).", "r²SCAN single point with band energies (8 atoms, 540 k-points, bands at 403 k-points): 8 s on 16 vCPUs (AMD EPYC).", "r²SCAN single point with density of states (8 atoms, 250 k-points, 2,000-point k-mesh for the density of states): 7 s on 16 vCPUs (AMD EPYC).", "r²SCAN+SOC single point with density of states (8 atoms, 250 k-points, 2,000-point k-mesh for the density of states): 19 s on 16 vCPUs (AMD EPYC).", "Together these used 19 vCPU-minutes."]}}